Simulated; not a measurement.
{"reaction": "ZrEt4 → ZrEt3 + Et", "what": "Loss of Et from tetraethylzirconium as a radical, in the gas", "ligands": {"Et": "ethyl"}, "about": "Each species is calculated as one uncharged molecule in vacuum, in its lowest form found, whatever its form in a real solid, liquid or vapour. Molecules are chosen to fill series, and some have never been made.", "series": ["Loss of Et from MEt4 as a radical, in the gas", "Loss of X from ZrX4 as a radical, in the gas", "Loss of Et from ZrEt3Z as a radical, in the gas", "Loss of Et from ZrEtZ3 as a radical, in the gas", "Loss of Et from ZrEtₙCp₄₋ₙ as a radical, in the gas", "Loss of Et from ZrEtₙ as a radical, in the gas"], "method": {"program": "The DFT code, in Gaussian basis sets, with all electrons and scalar relativity (X2C).", "structures": "Shapes, conformers and spins were searched with the learned potential OrbMol-v2. The lowest few of each spin were then relaxed in PBE0-D3(BJ), which also gave the harmonic vibrations. That used x2c-TZVPPall on C and H, and the energies' basis on other atoms.", "energies": "Single points on those structures, each with a search for lower electronic states, in x2c-TZVPPall (quadruple zeta from K on) with added diffuse functions, and with no counterpoise correction. Open shells are unrestricted, and so is a singlet where that lowers it. Each species has the spin that is lowest in ωB97M-V, which is the main method. ωB97M(2) is a double hybrid. Its second-order term can fail badly for a partly filled d shell, above all in the first row.", "CCSD(T)": "On restricted Hartree–Fock orbitals, in x2c-TZVPPall, plus MP2's change on going to x2c-QZVPPall with added diffuse functions. Hf to Hg instead have cc-pwCVTZ-PP and cc-pwCVQZ-PP, with core potentials. The valence is correlated, with any shells just under it, and the rest is frozen. It isn't extrapolated to a complete basis.", "thermal_terms": "An ideal gas at 1 bar, of rigid rotors with PBE0-D3(BJ)'s unscaled harmonic vibrations. The entropy of modes under about 100 cm⁻¹ is damped by Grimme's formula. Only one conformer counts, so entropies and free energies of floppy molecules are rough. All the methods share these terms, and the spin–orbit shift.", "charges_and_bond_orders": "Intrinsic charges and spin populations come from the DFT code's own form of intrinsic atomic orbitals, and bond orders are Wiberg–Mayer indices in similar orbitals.", "spin_orbit_coupling": "Its shift is that of self-consistent two-component PBE0, in a triple-zeta basis with spin–orbit core potentials on heavy atoms. A light degenerate radical has its first-order lowering instead, and a free F, Cl or Br atom has its hydride's shift plus that lowering (an atom's from the DFT code's built-in PBE atom)."}, "check_against_measurements": "This reaction counts as unchecked, as the check had too few cases like it. On 30 measured transition metals' bond enthalpies (nearly all to F, Cl or methyl, and none of them to Zr or Hf), ωB97M-V is off by a mean of 18 kJ/mol (4.8%), and passes the marks that were set beforehand.", "check_of_the_search": "Of 139 random reactions that were searched again, with 2.5 times the effort and other random starts, 0 of 263 species and 2 of 32 saddles came out over 4 kJ/mol lower. The largest fall in a barrier was 41 kJ/mol (13%). The reaction enthalpies moved by a mean of 0.1 kJ/mol (0.04%). That leaves out 1 whose repeat hadn't ended.", "products_less_reactants": {"enthalpy_at_298_K_kJ_per_mol": {"ωB97M-V": 292.4, "PBE0-D3(BJ)": 277.3, "r²SCAN-D4": 263.4, "ωB97M(2)": 290.7, "CCSD(T)": 292.8}, "agreement": "The 5 values agree on its sign. They span 29 kJ/mol, or 10% of ωB97M-V's.", "its_parts_kJ_per_mol": {"ωB97M-V electronic energy": 303.1, "spin–orbit shift": 0.0, "PBE0-D3(BJ) zero-point energy": -12.8, "heating to 298 K": 2.1}, "PBE0-D3(BJ)_entropy_at_298_K_J_per_mol_K": 184, "ωB97M-V_Gibbs_energy_at_1_bar_kJ_per_mol": {"298 K": 238, "500 K": 199, "700 K": 161}, "D3(BJ)_dispersion's_part_of_PBE0's_value_kJ_per_mol": 16.5}, "the_broken_bond_in_PBE0-D3(BJ)": {"ligand": "Et", "distances_Å": {"Zr–C": 2.226}, "bond_order": 0.85, "relaxed_force_constant_N_per_m": 173, "ligand's_intrinsic_charge_e": -0.37, "ligand's_Bader_charge_e": -0.54, "electronic_energy_to_part_the_unrelaxed_fragments_kJ_per_mol": 339, "their_relaxation_afterwards_kJ_per_mol": {"the rest": -15, "the ligand": -36}}, "ceilings_on_the_rate": {"method": "A rough ceiling, as no path was searched: the equilibrium constant, times the rate at which the two products would rejoin if every collision of hard spheres 5 Å across did so, and at most kT/h. A barrier to rejoining, a change of spin or the need to line up makes the real rate lower, perhaps by powers of ten. It's the forward rate alone, in the high-pressure limit, so a small molecule at a reactor's pressure can be far slower, and a surface far faster. The rates aren't checked against measurements, and an error of 10 kJ/mol changes one 8-fold at 300 °C. The methods share their entropies, whose error can be tenfold too, and isn't in the spread.", "200 °C": {"log10_of_the_rate_per_s": {"ωB97M-V": -12.6, "PBE0-D3(BJ)": -11.0, "r²SCAN-D4": -9.4, "ωB97M(2)": -12.5, "CCSD(T)": -12.7}, "spread_across_methods_in_powers_of_ten": 3.2, "in_ωB97M-V": {"set_by": "the products' parting", "ΔH_kJ_per_mol": 291, "log10_of_the_prefactor_of_exp(−ΔH/RT)_per_s": 19.5}}, "300 °C": {"log10_of_the_rate_per_s": {"ωB97M-V": -7.0, "PBE0-D3(BJ)": -5.6, "r²SCAN-D4": -4.4, "ωB97M(2)": -6.9, "CCSD(T)": -7.0}, "spread_across_methods_in_powers_of_ten": 2.7, "in_ωB97M-V": {"set_by": "the products' parting", "ΔH_kJ_per_mol": 290, "log10_of_the_prefactor_of_exp(−ΔH/RT)_per_s": 19.4}}, "400 °C": {"log10_of_the_rate_per_s": {"ωB97M-V": -3.1, "PBE0-D3(BJ)": -1.9, "r²SCAN-D4": -0.8, "ωB97M(2)": -2.9, "CCSD(T)": -3.1}, "spread_across_methods_in_powers_of_ten": 2.3, "in_ωB97M-V": {"set_by": "the products' parting", "ΔH_kJ_per_mol": 289, "log10_of_the_prefactor_of_exp(−ΔH/RT)_per_s": 19.4}}}, "species": [{"species": "ZrEt4", "name": "tetraethylzirconium", "formula": "C8H20Zr", "spin": "singlet", "starts_relaxed": {"by the learned potential": 32, "by DFT, until clearly higher": 3}, "in_PBE0-D3(BJ)": {"bonds_to_the_centre": [{"ligand": "Et", "count": 4, "distances_Å": {"Zr–C": 2.226}, "bond_order": 0.85, "relaxed_force_constant_N_per_m": 173, "ligand's_intrinsic_charge_e": -0.37}], "angles_degrees": {"C–Zr–C": [107, 110, 111]}, "centre's_charge_e": {"intrinsic": 1.46, "Bader": 2.18}, "dipole_moment_D": 0.13, "highest_filled_level_eV": -6.7, "orbital_gap_eV": 5.97, "zero_point_energy_kJ_per_mol": 660.4, "entropy_at_298_K_J_per_mol_K": 563, "strongest_harmonic_infrared_bands_[cm⁻¹,km/mol]": [[517, 74], [3014, 88], [3019, 99], [3072, 141], [3092, 122]], "atoms_Å": "Zr 0.000 0.000 0.000; C -2.932 0.388 1.115; C -2.007 0.963 0.045; H -3.157 -0.667 0.933; H -2.485 0.448 2.113; H -3.892 0.910 1.174; H -1.836 2.035 0.226; H -2.469 0.894 -0.949; C 0.646 1.942 2.470; C 1.296 0.909 1.552; H 1.312 2.277 3.271; H 0.340 2.834 1.917; H -0.253 1.549 2.954; H 1.650 0.045 2.138; H 2.192 1.325 1.071; C -0.077 0.450 -3.135; C 0.921 0.163 -2.014; H -0.560 1.422 -3.009; H 0.387 0.453 -4.127; H -0.877 -0.297 -3.167; H 1.425 -0.800 -2.189; H 1.719 0.918 -1.999; C -1.174 -2.732 -0.696; C -0.290 -2.166 0.416; H -1.453 -3.778 -0.529; H -2.114 -2.178 -0.797; H -0.676 -2.692 -1.669; H 0.658 -2.713 0.477; H -0.777 -2.279 1.394"}}, {"species": "ZrEt3", "name": "triethylzirconium", "formula": "C6H15Zr", "spin": "doublet", "⟨S²⟩_in_ωB97M-V": 0.751, "starts_relaxed": {"by the learned potential": 32, "by DFT, until clearly higher": 3}, "in_PBE0-D3(BJ)": {"bonds_to_the_centre": [{"ligand": "Et", "count": 3, "distances_Å": {"Zr–C": 2.199}, "bond_order": 0.9, "relaxed_force_constant_N_per_m": 153, "ligand's_intrinsic_charge_e": -0.36}], "angles_degrees": {"C–Zr–C": [114, 118]}, "centre's_charge_e": {"intrinsic": 1.08, "Bader": 1.67}, "centre's_intrinsic_spin_population": 1.03, "dipole_moment_D": 0.37, "highest_filled_level_eV": -4.56, "orbital_gap_eV": 3.27, "zero_point_energy_kJ_per_mol": 491.8, "entropy_at_298_K_J_per_mol_K": 492, "strongest_harmonic_infrared_bands_[cm⁻¹,km/mol]": [[433, 52], [512, 39], [3020, 184], [3076, 98], [3101, 59]], "atoms_Å": "Zr 0.000 0.000 0.000; C -3.092 -0.683 0.700; C -1.710 -1.290 0.499; H -3.812 -1.391 1.125; H -3.065 0.180 1.372; H -3.509 -0.332 -0.247; H -1.745 -2.155 -0.176; H -1.319 -1.683 1.461; C 0.082 3.023 -1.232; C -0.502 2.141 -0.137; H -0.257 2.706 -2.222; H -0.191 4.078 -1.123; H 1.175 2.981 -1.246; H -0.160 2.485 0.860; H -1.599 2.215 -0.108; C 1.881 0.018 -2.650; C 1.333 -0.855 -1.529; H 1.087 0.325 -3.335; H 2.337 0.935 -2.267; H 2.645 -0.487 -3.250; H 2.155 -1.187 -0.861; H 0.887 -1.778 -1.922"}}, {"species": "Et", "name": "ethyl radical", "formula": "C2H5", "smiles": "[CH2]C", "spin": "doublet", "⟨S²⟩_in_ωB97M-V": 0.753}], "run_times": ["search over shapes, conformers and spins, with the learned potential OrbMol-v2, 3 runs (7 to 29 atoms): 14 to 214 s each on 4 vCPUs (AMD EPYC, Intel Xeon).", "PBE0-D3(BJ) relaxations and vibrations, in the DFT code (29 atoms): 427 s on 16 vCPUs (AMD EPYC).", "single points in four functionals, with PBE0's charges and bond orders, in the DFT code (29 atoms): 146 s on 16 vCPUs (AMD EPYC).", "PBE0-D3(BJ) relaxations and vibrations, in the DFT code (22 atoms): 907 s on 8 vCPUs (AMD EPYC).", "single points in four functionals, with PBE0's charges and bond orders, in the DFT code (22 atoms): 312 s on 8 vCPUs (AMD EPYC).", "PBE0-D3(BJ) relaxations and vibrations, in the DFT code (7 atoms): 20 s on 4 vCPUs (AMD EPYC).", "single points in four functionals, with PBE0's charges and bond orders, in the DFT code (7 atoms): 19 s on 4 vCPUs (AMD EPYC).", "PBE0 single points without and with spin–orbit coupling, in the DFT code, 2 runs (22 to 29 atoms): 24 to 114 s each on 8 vCPUs (AMD EPYC).", "CCSD(T) in a triple-zeta basis, and MP2 in a quadruple-zeta one, in the DFT code (29 atoms): 37 s on one H100.", "CCSD(T) in a triple-zeta basis, and MP2 in a quadruple-zeta one, in the DFT code (22 atoms): 51 s on one H200.", "PBE0 single points without and with spin–orbit coupling, in the DFT code (7 atoms): 6 s on 4 vCPUs (AMD EPYC).", "CCSD(T) in a triple-zeta basis, and MP2 in a quadruple-zeta one, in the DFT code (7 atoms): 9 s on 4 vCPUs (AMD EPYC).", "PBE0-D3(BJ) single points of the two unrelaxed fragments, in the DFT code (22 atoms): 18 s on 8 vCPUs (AMD EPYC)."]}